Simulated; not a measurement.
{"formula": "AcAsO3", "space_group": "P2_1/m", "property": "refractive index and optical absorption", "method": {"name": "r²SCAN by independent particles, moved to HSE06's gap, without excitons, local fields, phonons or spin–orbit coupling", "program": "dft", "known_error": "In our tests on 54 crystals with direct gaps over 1.2 eV, it missed the refractive index measured below the gap by 3% on average, while Abbe numbers were about a quarter too high, and absorption near the edge was often only half the measured."}, "notes": ["Coordinates of k are in the reciprocal axes of the conventional cell.", "The remaining notes are on the crystal's structure and ground state.", "The gap in r²SCAN is typically 20 to 30% too narrow, by our tests."], "structure": {"cell": {"a": 4.56, "b": 5.417, "c": 6.462, "beta": 106.22}, "sites": [["Ac", "2e", 0.1617, 0.25, 0.2929], ["As", "2e", 0.425, 0.25, 0.8484], ["O", "2e", 0.8212, 0.25, 0.8759], ["O", "4f", 0.3111, 0.0061, 0.6608]], "relaxed_in": "r²SCAN", "starting_structure": "a guess, made by putting other elements into another crystal's structure, and relaxing or resizing it with learned potentials"}, "values": {"refractive_index_at_long_wavelengths": 2.02, "electronic_permittivity": 4.09, "refractive_index_at_589_nm": 2.07, "refractive_index_at_589_nm_by_polarisation": {"at 10° from c": 2.03, "along b": 2.08, "at 26° from a": 2.09}, "birefringence_at_long_wavelengths": 0.056, "birefringence_at_589_nm": 0.062, "abbe_number": 33, "onset_of_direct_absorption_at_1_per_μm_eV": 4.36, "onset_above_band_gap_eV": 0.12, "onset_of_direct_absorption_at_10_per_μm_eV": 5.04, "direct_absorption_at_589_nm_per_μm": 0, "efficiency_of_an_ideal_solar_cell_0.5_μm_thick_by_direct_absorption_percent": 0.0}, "ground_state": {"method": "r²SCAN", "program": "dft", "energy_above_hull_meV_per_atom": 0, "magnetic_order": "none"}, "notes_on_the_results": {"notes": ["Every transition is moved up by 0.75 eV, which makes the least direct gap 4.24 eV, as in HSE06. That is also its band gap.", "The transition across r²SCAN's least direct gap, at a point near k = (0.5, 0.21, −0.5), is weak: its Kane energy 2|p|²/m is 0.29 eV, as a mean over polarisations. The first transition at that point whose mean Kane energy is 1 eV or more lies 1.51 eV higher.", "Some polarisation reaches 1 per μm at 4.25 eV, and at 5.21 eV all of them do, a spread of 0.96 eV. The first polarisation lies at 5° from a and the last at 9° from c, 69° apart.", "Up to 11 eV, the mean ε₂, smoothed by 0.1 eV, has a peak of 5.6 at 10.2 eV.", "The onsets share the error of HSE06's gap. In our tests on crystals other than halides to which it gave 4 to 6 eV, HSE06 missed 14 measured band gaps by 0.4 eV on average, nearly always too narrow, and 28 edges of absorption by as much, either way."]}, "run_times": {"this_property": ["HSE06 single point with band energies (10 atoms, 36 k-points, bands at 6 k-points): 21 s on 16 vCPUs (Intel Xeon).", "r²SCAN single point with independent-particle optics, 2 runs (10 atoms, 120 k-points): 40 s (1 k-point for the optics, 41 empty bands) and 9.3 min (57 empty bands, k·p interpolation between the k-points) on 4 vCPUs (Intel Xeon).", "Together these used 45 vCPU-minutes."]}}